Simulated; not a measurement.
{"formula": "La2ZnGa4Al3", "space_group": "P-4m2", "property": "plasma frequency and Fermi velocity", "method": {"name": "r²SCAN", "program": "The DFT code and BoltzTraP2 26.3.1", "known_error": "In our tests on 28 metals, its plasma frequencies missed the measured ones by 13% in the median and were mostly too high, most of all in the magnets Fe and FeSn, at 1.7 and 2.6 times the measured."}, "notes": ["BoltzTraP2 interpolated the bands from 654 irreducible k-points. The sums over the Fermi surface are at 300 K, without spin–orbit coupling. The plasma frequency is Drude's, unscreened. All electrons are taken to have one mean free path λ, which isn't calculated. Correlations that make electrons heavier are left out."], "structure": {"cell": {"a": 4.407, "c": 10.476}, "sites": [["La", "2g", 0, 0.5, 0.2523], ["Zn", "1a", 0, 0, 0], ["Ga", "1c", 0.5, 0.5, 0.5], ["Ga", "1d", 0, 0, 0.5], ["Ga", "2g", 0, 0.5, 0.8678], ["Al", "1b", 0.5, 0.5, 0], ["Al", "2g", 0, 0.5, 0.6296]], "relaxed_in": "r²SCAN", "starting_structure": "a calculated one from the Alexandria database"}, "values": {"plasma_frequency_eV": 4.35, "rms_fermi_velocity_1e5_m_per_s": 7.58, "resistivity_times_mean_free_path_1e-16_ohm_m2": 21.0, "lowest_plasma_frequency_eV": 3.17, "highest_plasma_frequency_eV": 4.84, "resistivity_times_mean_free_path_along_best_axis_1e-16_ohm_m2": 18.0, "resistivity_times_mean_free_path_along_worst_axis_1e-16_ohm_m2": 31.9}, "ground_state": {"method": "r²SCAN", "program": "dft", "energy_above_hull_meV_per_atom": 34, "magnetic_order": "none"}, "notes_on_the_results": {"notes": ["The plasma frequency is 4.84 eV in the ab plane and 3.17 along c, with a root mean square of 4.35. On their own k-mesh, these sums have 0.26 states per eV and atom at the Fermi level.", "The resistivity times λ is 18.0 × 10⁻¹⁶ Ω m² in the ab plane and 31.9 along c, with a harmonic mean of 21.0."]}, "run_times": {"this_property": ["r²SCAN single point with band energies (10 atoms, 256 k-points, bands at 50 k-points): 24 s on 4 vCPUs (AMD EPYC).", "r²SCAN single point with band energies, 6 runs (10 atoms, 256 k-points): from 11 s (bands at 105 k-points) to 26 s (bands at 654 k-points) on 16 vCPUs (AMD EPYC), summing to 1.9 min.", "BoltzTraP2, band interpolation and Boltzmann transport, 4 runs (10 atoms): from 5 s (5 bands, 50 irreducible k-points) to 10 s (7 bands, 654 irreducible k-points) on 4 vCPUs (AMD EPYC), summing to 28 s.", "Together these used 35 vCPU-minutes."]}}